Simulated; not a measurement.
{"formula": "RbK3O2", "space_group": "P-4m2", "property": "relaxed structure and formation energy", "method": {"name": "r²SCAN", "program": "dft", "known_error": "On oxides and halides in our tests, it missed measured formation enthalpies by 0.07 eV per atom and volumes by 1% on average. Its competing phases and elements may have used any of our builds. Put on one zero, their energies agreed within 0.13 meV per atom in nine of ten, but about one magnetic run in fifty ended in another state."}, "notes": ["A learned potential took the relaxation's first steps, and DFT finished it. No distortion of lower symmetry was looked for, except any that an order of spins or orbitals brings, so the crystal may be unstable against one.", "The hull is built from a list of measured and predicted phases of these elements, in the same method. Most of those were relaxed by a learned potential and then loosely by DFT, which in a few left the potential's cell as it was.", "A label such as K1 counts that element's sites, in the structure's order.", "The formation energy is relative to bcc Rb, bcc K and O₂ molecules.", "Our list of phases has no other structure of this formula, so none was compared.", "The gap in r²SCAN is typically 20 to 30% too narrow, by our tests."], "values": {"formation_energy_eV_per_atom": -1.131, "energy_above_hull_meV_per_atom": 9, "cohesive_energy_eV_per_atom": 2.63, "band_gap_eV": 2.03, "gap_is_direct": false, "least_direct_gap_eV": 2.12, "density_g_per_cm3": 2.88, "volume_Å3_per_atom": 22.56, "magnetic_order": "none", "dimensions_of_bonding": 3, "is_polar": false, "nearest_neighbours_Å": {"K–O": 2.78, "Rb–O": 2.83}, "neighbours": {"Rb": "4 O at 2.83 Å [RbO₄ tetrahedron]", "K1": "4 O at 2.83 Å [KO₄ tetrahedron]", "K2": "4 O at 2.78 Å [KO₄ tetrahedron]", "K3": "4 O at 2.78 Å [KO₄ tetrahedron]", "O": "6 K (4 at 2.78 and 2 at 2.83 Å) and 2 Rb at 2.83 Å [OK₆Rb₂ cube]"}, "shortest_distances_of_other_pairs_Å": {"Rb–K": 3.23, "K–K": 3.23}, "lowest_mixture_of_other_formulas": [{"formula": "K2O", "space_group": "Fm-3m", "share_of_atoms": 0.75, "formation_energy_eV_per_atom": -1.167, "structure_is_from": "the Materials Project"}, {"formula": "Rb2O", "space_group": "Fm-3m", "share_of_atoms": 0.25, "formation_energy_eV_per_atom": -1.059, "structure_is_from": "the Materials Project"}], "energy_above_that_mixture_meV_per_atom": 9}, "structure": {"cell": {"a": 4.574, "c": 6.468}, "sites": [["Rb", "1a", 0, 0, 0], ["K", "1b", 0.5, 0.5, 0], ["K", "1c", 0.5, 0.5, 0.5], ["K", "1d", 0, 0, 0.5], ["O", "2g", 0, 0.5, 0.257]], "relaxed_in": "r²SCAN", "before_relaxation": {"source": "a calculated one from the Open Quantum Materials Database", "space_group": "P-4m2", "cell": {"a": 4.562, "c": 6.454}, "sites": [["Rb", "1a", 0, 0, 0], ["K", "1b", 0.5, 0.5, 0], ["K", "1c", 0.5, 0.5, 0.5], ["K", "1d", 0, 0, 0.5], ["O", "2g", 0, 0.5, 0.2575]]}}, "notes_on_the_results": {"notes": ["The relaxed crystal is itself among the listed phases, one from OQMD.", "No moments survive from a start with parallel spins.", "The band gap is indirect, from M to Γ. The least direct gap lies at Γ."]}, "run_times": {"relaxation_and_ground_state": ["The learned potential PET-MAD, first guess at the structure, which DFT may not use (6 atoms): 11 s on 4 vCPUs (AMD EPYC).", "r²SCAN single point, 2 runs (6 atoms): 5 s (256 k-points) and 11 s (64 k-points, spin-polarised) on 4 vCPUs.", "r²SCAN relaxation (6 atoms, 64 k-points, 4 steps): 5 s on 4 vCPUs (AMD EPYC).", "r²SCAN single point with band energies, 2 runs (6 atoms, 64 k-points): 5 s (bands at 13 k-points) and 14 s (bands at 66 k-points) on 4 vCPUs (Intel Xeon).", "Together these used 3.4 vCPU-minutes."]}}